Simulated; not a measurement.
{"formula": "Ta5Se2", "space_group": "I4/mmm", "property": "orbital make-up of the electronic states", "method": {"name": "r²SCAN+rVV10, with Löwdin's projections of the states", "program": "our DFT code", "known_error": "In our tests on 61 crystals, our DFT code and VASP agreed within 0.05 eV on a centre and 1 point on a share nine times in ten, but another choice of orbitals often changes a share by 10 to 60% of itself, and typically moves a centre by 0.1 eV, or by 0.3 for an early metal's d and 0.7 for a metal's p."}, "notes": ["Our DFT code projects the states on free atoms' orbitals, made orthogonal by Löwdin's method, and our own script averages over energy, so counts and shares are approximate.", "A shell's centre is the mean energy of the middle 80% of its filled states, over all its element's atoms, and its marks are the means around their 10% and 90% points. Its count includes its share of the bonds, so a formally empty shell has one too.", "Energies are from the Fermi level, and states are counted down to −17 eV. A shell may have gaps between its marks, so its centre is a mean and needn't be a level. Weight in a distant band can pull a mark far out, and the centre too.", "Densities of states are of both spins, and are converged to about 5%, except beside narrow peaks and in dips. Those at the Fermi level are averaged over about 0.1 eV, so beside a steep edge they take in its tail.", "The rest of the states lies in shells that aren't named, such as most elements' outer s, or in no orbital, as between the atoms. Most metals' empty p shells aren't projected on, so their neighbours' counts and shares take in part of that weight.", "These states are calculated without spin–orbit coupling, which would split Se 4p and Ta 5d."], "values": {"filled_shells": {"Ta 5d": {"electrons_per_atom": 4.0, "centre_eV": -2.35, "lower_mark_eV": -5.4, "upper_mark_eV": -0.6}, "Se 4p": {"electrons_per_atom": 4.4, "centre_eV": -5.0, "lower_mark_eV": -7.1, "upper_mark_eV": -2.4}}, "states_at_the_fermi_level_per_eV_per_atom": 0.59, "mean_states_per_eV_per_atom_in_ranges_from_the_fermi_level": {"−1.5 to 0 eV": 0.77, "−0.3 to 0 eV": 0.52, "0 to 0.3 eV": 0.57, "0 to 1.5 eV": 0.61}, "shares_at_the_fermi_level_percent": {"Ta 5d": 86, "Se 4p": 7, "the rest": 7}, "states_at_the_fermi_level_per_eV_per_atom_of_its_element": {"Ta 5d": 0.71, "Se 4p": 0.14}}, "structure": {"cell": {"a": 3.353, "c": 23.38}, "sites": [["Ta", "2a", 0, 0, 0], ["Ta", "4e", 0, 0, 0.1377], ["Ta", "4e", 0, 0, 0.4317], ["Se", "4e", 0, 0, 0.3098]], "relaxed_in": "r²SCAN+rVV10", "starting_structure": "a calculated one, made by putting other elements into a structure from the Materials Project or the Crystallography Open Database and relaxing it with the learned potential PET-OMat"}, "ground_state": {"method": "r²SCAN+rVV10", "program": "our DFT code", "energy_above_hull_meV_per_atom": 0, "magnetic_order": "none"}, "notes_on_the_results": {"notes": ["Within 1.5 eV of the Fermi level the density of states, per eV and atom and averaged over about 0.1 eV, is highest (1.04) at −1.15 eV. It stays above half of that from −2.98 to −0.33 eV. Within 1.5 eV of the Fermi level it is lowest (0.40) at +0.70 eV."]}, "run_times": {"this_property": ["Our DFT code, r²SCAN+rVV10 single point with density of states (7 atoms, 11×11×11 k-mesh, 20×20×20 k-mesh for the density of states): 27 s on 16 vCPUs (AMD EPYC)."]}}